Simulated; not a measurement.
{"formula": "AgBiOSe", "space_group": "P4/nmm", "property": "elastic stiffness", "method": {"name": "r²SCAN, from the stresses under strains of about 1% with the atoms relaxed, at 0 K", "program": "dft", "known_error": "In our tests of r²SCAN on semiconductors and insulators without moments, the bulk modulus was typically 6% from the measured one (167 crystals), and the shear modulus 4%, mostly too high (57)."}, "notes": ["The constants are the independent ones, in Voigt's notation, with x along a and y in the plane of a and b.", "The first three moduli are a polycrystal's, as Hill's means of Reuss's and Voigt's bounds, and they give the sound speeds and the Debye temperature. The hydrostatic bulk modulus is a single crystal's, in the limit of zero pressure. The minimum conductivity is Cahill's estimate of what vibrations alone would carry in the same solid fully disordered, at high temperature, and isn't the crystal's.", "An elastically stable crystal can still have unstable vibrations.", "The values leave out spin–orbit coupling.", "The remaining notes are on the crystal's structure and ground state.", "The ground state's two gaps alone don't show whether spin–orbit coupling has inverted the bands.", "r²SCAN puts Cu's and Ag's filled d levels too high, so such a compound's gap is typically 0.6 to 1.1 eV too narrow, and can close.", "With spin–orbit coupling a gap in r²SCAN is usually too narrow, unless the bands are inverted, so it needn't be nearer the real one than the gap without."], "structure": {"origin_choice": 2, "cell": {"a": 3.992, "c": 9.575}, "sites": [["Ag", "2a", 0.75, 0.25, 0], ["Bi", "2c", 0.25, 0.25, 0.3716], ["O", "2b", 0.75, 0.25, 0.5], ["Se", "2c", 0.25, 0.25, 0.7982]], "relaxed_in": "r²SCAN", "starting_structure": "a calculated one, made by putting other elements into a structure from the Materials Project or the Crystallography Open Database and relaxing it with the learned potential PET-OMat"}, "values": {"bulk_modulus_GPa": 80.5, "shear_modulus_GPa": 33.1, "young_modulus_GPa": 87.3, "poisson_ratio": 0.32, "elastically_stable": true, "elastic_constants_GPa": {"C11": 139, "C12": 71.8, "C13": 53.2, "C33": 104, "C44": 25.5, "C66": 52.6}, "density_g_per_cm3": 8.96, "hydrostatic_bulk_modulus_GPa": 79.0, "bulk_modulus_bounds_GPa": [79.0, 82.1], "shear_modulus_bounds_GPa": [31.8, 34.3], "universal_anisotropy_index": 0.43, "bulk_over_shear_modulus": 2.43, "young_moduli_along_x_y_z_GPa": [94.1, 94.1, 77.4], "linear_compressibilities_along_x_y_z_per_TPa": [3.13, 3.13, 6.41], "longitudinal_sound_speed_km_per_s": 3.73, "transverse_sound_speed_km_per_s": 1.92, "mean_sound_speed_km_per_s": 2.15, "debye_temperature_K": 240, "minimum_lattice_thermal_conductivity_W_per_m_K": 0.59}, "ground_state": {"method": "r²SCAN", "program": "dft", "energy_above_hull_meV_per_atom": 0, "magnetic_order": "none"}, "run_times": {"this_property": ["r²SCAN relaxation in a fixed cell for the elastic constants, 5 runs (8 atoms, 384 k-points): from 8 s (1 step) to 35 s (6 steps) on 16 vCPUs (AMD EPYC), summing to 97 s.", "r²SCAN single point for the elastic constants (8 atoms, 384 k-points): 13 s on 4 vCPUs (AMD EPYC).", "Together these used 27 vCPU-minutes."]}}